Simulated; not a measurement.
{"formula": "K2CuIn3Se6", "space_group": "C2/c", "property": "orbital make-up of the electronic states", "method": {"name": "r²SCAN+rVV10, with Löwdin's projections of the states", "program": "our DFT code", "known_error": "In our tests on 61 crystals, our DFT code and VASP agreed within 0.05 eV on a centre and 1 point on a share nine times in ten, but another choice of orbitals often changes a share by 10 to 60% of itself, and typically moves a centre by 0.1 eV, or by 0.3 for an early metal's d and 0.7 for a metal's p."}, "notes": ["Our DFT code projects the states on free atoms' orbitals, made orthogonal by Löwdin's method, and our own script averages over energy, so counts and shares are approximate.", "A shell's centre is the mean energy of the middle 80% of its filled states, over all its element's atoms, and its marks are the means around their 10% and 90% points. Its count includes its share of the bonds, so a formally empty shell has one too.", "Energies are from the valence-band top, and states are counted down to −12 eV, or −17 for K 3p, In 5s, In 5p and Se 4p. A shell may have gaps between its marks, so its centre is a mean and needn't be a level. Weight in a distant band can pull a mark far out, and the centre too.", "The shares of the highest filled and the lowest empty state are means over any states that are degenerate with them. Those within 0.3 eV can differ, since a flatter band nearby can outweigh that state.", "These states are calculated without spin–orbit coupling, which would split In 5p and Se 4p.", "The remaining notes are on the crystal's structure and ground state.", "r²SCAN+rVV10 puts Cu's and Ag's filled d levels too high, so such a compound's gap is typically 0.6 to 1.1 eV too narrow, and can close."], "caution": "Some of these results are doubtful; see the notes after them.", "values": {"filled_shells": {"K 3p": {"electrons_per_atom": 6.0, "centre_eV": -13.97, "lower_mark_eV": -14.1, "upper_mark_eV": -13.8}, "Cu 3d": {"electrons_per_atom": 9.8, "centre_eV": -1.16, "lower_mark_eV": -2.8, "upper_mark_eV": -0.2}, "In 5s": {"electrons_per_atom": 1.0, "centre_eV": -6.31, "lower_mark_eV": -12.9, "upper_mark_eV": -4.0}, "In 5p": {"electrons_per_atom": 1.6, "centre_eV": null, "lower_mark_eV": null, "upper_mark_eV": -1.8}, "Se 4p": {"electrons_per_atom": 4.7, "centre_eV": -2.56, "lower_mark_eV": -5.0, "upper_mark_eV": -0.8}}, "shares_within_0.3_eV_of_the_valence_band_top_percent": {"Cu 3d": 51, "Se 4p": 43, "In 5p": 1, "the rest": 4}, "shares_within_0.3_eV_of_the_conduction_band_bottom_percent": {"Se 4p": 28, "In 5s": 27, "Cu 3d": 2, "In 5p": 1, "the rest": 42}, "shares_of_the_highest_filled_state_percent": {"Se 4p": 53, "Cu 3d": 43, "In 5p": 1, "the rest": 3}, "shares_of_the_lowest_empty_state_percent": {"In 5s": 26, "Se 4p": 22, "Cu 3d": 2, "the rest": 50}}, "structure": {"cell": {"a": 11.464, "b": 11.473, "c": 21.231, "beta": 97.87}, "sites": [["K", "8f", 0.0696, 0.1747, 0.0838], ["K", "8f", 0.1538, 0.451, 0.4162], ["Cu", "8f", 0.25, 0.1869, 0.75], ["In", "4e", 0, 0.0613, 0.25], ["In", "4e", 0, 0.5647, 0.25], ["In", "8f", 0.0346, 0.1869, 0.8859], ["In", "8f", 0.2154, 0.437, 0.6138], ["Se", "8f", 0.061, 0.3217, 0.5381], ["Se", "8f", 0.1037, 0.4218, 0.1794], ["Se", "8f", 0.1247, 0.0595, 0.68], ["Se", "8f", 0.1395, 0.2042, 0.3206], ["Se", "8f", 0.1602, 0.3145, 0.82], ["Se", "8f", 0.1686, 0.0521, 0.962]], "relaxed_in": "r²SCAN+rVV10", "starting_structure": "a measured one from the Crystallography Open Database"}, "ground_state": {"method": "r²SCAN+rVV10", "program": "our DFT code", "energy_above_hull_meV_per_atom": 8, "magnetic_order": "none"}, "notes_on_the_results": {"notes": ["Part of In 5p lies far down, among the s bands, which pull its lower mark down to −12.9 eV, and can pull its centre too, which comes out at −5.41 eV, so neither is given as a value.", "The highest energy at which K 3p holds most of the states is −13.87 eV, and the next band begins 0.15 eV above that.", "The rest of the states lies in shells that aren't named, such as most elements' outer s, or in no orbital, as between the atoms. At the conduction-band bottom it is so large that the named shells are a poor description. Most metals' empty p shells aren't projected on, so their neighbours' counts and shares take in part of that weight."]}, "run_times": {"this_property": ["Our DFT code, r²SCAN+rVV10 single point with density of states (48 atoms, 3×3×3 k-mesh, 147-point k-mesh for the density of states): 8.3 min on 16 vCPUs (Intel Xeon)."]}}